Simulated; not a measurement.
{"formula": "BaSrMgSb2", "space_group": "Cmc2_1", "property": "electronic permittivity and Born charges", "method": {"name": "HSE06 perturbation theory, with the ions held, on the structure from r²SCAN+rVV10", "program": "dft", "known_error": "In our tests of HSE06 on 19 crystals without moments, the electronic permittivity was typically 2% from the measured one, and at worst 35% too low."}, "notes": ["The structure's stability wasn't tested in HSE06.", "The values leave out spin–orbit coupling.", "The remaining notes are on the crystal's structure and ground state.", "Without spin–orbit coupling, a narrow gap in r²SCAN+rVV10 of a compound of Sb, Te, Hg or Tl can be too wide as well as too narrow.", "With spin–orbit coupling a gap in r²SCAN+rVV10 is usually too narrow, so it needn't be nearer the real one than the gap without."], "caution": "Some of these results are doubtful; see the notes after them.", "structure": {"cell": {"a": 4.859, "b": 18.619, "c": 7.819}, "sites": [["Ba", "4a", 0, 0.2013, 0], ["Sr", "4a", 0, 0.0248, 0.3027], ["Mg", "4a", 0, 0.4072, 0.1441], ["Sb", "4a", 0, 0.1652, 0.5544], ["Sb", "4a", 0, 0.4401, 0.5157]], "relaxed_in": "r²SCAN+rVV10", "starting_structure": "a calculated one, made by putting other elements into a structure from the Materials Project or the Crystallography Open Database and relaxing it with the learned potential PET-OMat"}, "values": {"electronic_permittivity": null, "refractive_index": null, "principal_refractive_indices": null, "birefringence": null, "reflectance_below_the_gap": null, "electronic_polarisability_Å3_per_formula_unit": null, "electronic_permittivity_tensor": null, "born_charges_e": null}, "ground_state": {"method": "r²SCAN+rVV10", "program": "dft", "energy_above_hull_meV_per_atom": 0, "magnetic_order": "none"}, "notes_on_the_results": {"notes": ["Those differ slightly, which adds to the error of any difference between the runs, and can by itself fail a check.", "The numbers that follow are only as calculated, and are too unsure to count as results. The response to a field didn't converge with the k-points of our usual mesh, and no finer one was run.", "Electronic permittivity ε∞, with the ions held: 8.40 along a, 8.14 along b and 8.05 along c, with a mean of 8.20. Well below the gap and above the vibrations, the mean gives a refractive index of 2.863, and the birefringence is 0.061.", "Born charges in e, as means over directions: Ba +2.62 (principal values +2.02, +2.44 and +3.39), Sr +2.05 (principal values +1.56, +2.23 and +2.35), Mg +1.70 (principal values +1.49, +1.63 and +1.99), Sb1 −3.18 (principal values −3.36, −3.35 and −2.83), Sb2 −3.19 (principal values −3.42, −3.36 and −2.78).", "Where the gap without exact exchange is narrow or closed, as it is here, HSE06's electronic permittivity can be far off."]}, "run_times": {"this_property": ["HSE06 single point (10 atoms, 24 k-points): 25 s on 16 vCPUs (AMD EPYC).", "HSE06 DFPT permittivity and Born charges with their ground state (10 atoms, 24 k-points): 15 min on 32 vCPUs (AMD EPYC).", "r²SCAN DFPT permittivity and Born charges with their ground state (10 atoms, 24 k-points): 56 s on 16 vCPUs (AMD EPYC).", "r²SCAN DFPT permittivity and Born charges with their ground state (10 atoms, 80 k-points, further k-points of its own for the field's response): 88 s on 16 vCPUs (AMD EPYC).", "Together these used 8.8 vCPU-hours."]}}